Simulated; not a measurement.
{"material": "amorphous Ge₃₅Sb₁₄Se₂₉Te₂₂", "family": "selector and phase-change alloys", "design": {"base": "Ge", "second": "Te", "second_percent": 22, "third": "Se", "third_percent": 29, "fourth": "Sb", "fourth_percent": 14}, "nominal_atomic_percent": {"Ge": 35.0, "Sb": 14.0, "Se": 29.0, "Te": 22.0}, "method": "One cell of this glass, which learned potentials quenched from the melt and DFT then relaxed. One cell's values scatter about the glass's. The melts were cooled under a load, which was chosen to bring six trial glasses near their measured densities. So fast a quench leaves more disorder than a real glass has, and the composition may really crystallise or unmix. VASP then calculated the cells in r²SCAN+rVV10 at one k-point, without spin. A learned potential proposes how the ions follow a strain or a field, and directions in which it slides are pinned. That can leave one cell's modulus a fifth too high. The moduli are Voigt's averages, an upper bound. Neighbours are counted within 0.4 Å of the sum of their covalent radii but not across four-membered rings, and their means are over the atoms. The mean bond length averages each kind of bond's median. The formation energy is from the elements' crystals and molecules, with no correction. The electrons' responses are plain r²SCAN's. The spectrum is of independent electrons on a finer mesh, with the empty bands raised by HSE06's shift. Tauc's line is fitted where α is 100,000 to 400,000 per cm. The index is at 1550 nm, from that spectrum alone. The index leaves out the defects' absorption, below the Tauc gap or under 0.25 eV in r²SCAN. A nearly gapless cell's index can be a fifth from the others'.", "check_against_measurements": {"summary": "Against measurements on chalcogenide films and glasses, this method's mean error, and its root-mean-square error in a change, were: density 3% low and 4% (32 cases, and 1 with no value); Young's modulus 14% low and 20% (32 cases); index 7% high and 11% (18 cases); dielectric constant κ 4% high and 24% (8 cases, and 2 with no value); Tauc gap 22% low and 29% (27 cases). Over amorphous materials of all sorts, they were 1% high and 2% for 50 bond lengths, and 1% high and 13% for 53 coordination numbers. Between like materials the Tauc gap did no better than predicting no change. There were too few cases to judge dielectric constant κ. No formation energy or thermal conductivity was compared.", "properties": {"density": {"bar": "met", "least_change_taken_as_resolved": "10%"}, "Young's modulus": {"bar": "missed, with an error in a change of 20%, against a bar of 13% and 44% for predicting no change", "least_change_taken_as_resolved": "22%"}, "refractive index": {"bar": "missed, with an error in a change of 11%, against a bar of 3.5% and 22% for predicting no change", "least_change_taken_as_resolved": "13%"}, "mean bond length": {"bar": "missed, with an error in a change of 2.7% among films, against a bar of 2% and 22% for predicting no change", "least_change_taken_as_resolved": "4%"}, "mean coordination number": {"bar": "missed, with an error in a change of 13% (15% among films), against a bar of 10% and 69% for predicting no change", "least_change_taken_as_resolved": "17%"}}, "failed": {"Tauc gap, between like materials": "an error in a change of 29%, against a bar of 9% and 24% for predicting no change"}}, "atoms_in_the_cell": {"Ge": 35, "Sb": 14, "Se": 29, "Te": 22}, "density_g_per_cm3": 5.325, "youngs_modulus_gpa": 30.205, "mean_coordination": 2.98, "mean_bond_length_angstrom": 2.649, "formation_energy_ev_per_atom": -0.053, "static_dielectric_constant": 27.715, "refractive_index": 4.283, "tauc_gap_ev": 0.638, "bulk_modulus_gpa": 20.48, "shear_modulus_gpa": 12.041, "electronic_dielectric_constant": 15.107, "hse06_gap_between_levels_at_gamma_ev": 0.659, "failures": [], "structure_from_the_learned_potential": {"cubic_cell_side_angstrom": 14.245, "positions_angstrom": {"Ge": [[4.67, 4.633, 3.033], [2.244, 3.534, 10.782], [1.199, 8.917, 0.802], [11.44, 13.468, 8.668], [6.74, 7.501, 2.346], [8.587, 12.635, 13.563], [11.995, 9.822, 0.303], [13.046, 4.059, 8.859], [12.73, 10.607, 5.911], [8.057, 0.893, 8.341], [4.572, 0.798, 3.855], [13.346, 12.002, 7.854], [4.217, 7.941, 5.204], [10.287, 10.072, 6.246], [2.4, 6.88, 1.624], [6.661, 3.251, 5.775], [2.131, 1.261, 9.572], [6.988, 13.351, 10.537], [12.745, 1.279, 11.356], [10.097, 10.413, 2.082], [8.729, 5.152, 8.332], [9.664, 6.637, 12.723], [1.898, 3.164, 13.205], [8.516, 9.591, 9.345], [10.356, 1.819, 5.813], [12.861, 8.01, 8.767], [0.379, 1.17, 12.994], [11.059, 2.972, 11.796], [2.102, 13.96, 5.356], [1.846, 5.602, 7.072], [10.767, 4.572, 9.892], [7.064, 12.762, 2.838], [10.239, 3.168, 0.775], [10.679, 6.507, 2.286], [10.363, 14.07, 2.085]], "Sb": [[7.716, 8.497, 12.836], [2.158, 3.921, 3.833], [5.011, 10.648, 12.322], [14.13, 13.855, 0.897], [2.677, 10.944, 10.67], [5.655, 2.271, 11.513], [11.917, 6.183, 5.679], [0.655, 11.126, 12.671], [6.966, 10.735, 5.004], [13.907, 1.822, 2.763], [3.009, 10.257, 6.675], [13.584, 11.793, 3.652], [4.751, 8.687, 8.694], [8.892, 1.988, 13.004]], "Se": [[11.621, 13.511, 0.163], [6.21, 10.999, 9.96], [5.954, 6.184, 4.424], [13.236, 4.041, 6.457], [13.539, 9.217, 2.292], [12.099, 3.965, 13.758], [2.506, 1.611, 2.579], [2.428, 10.894, 0.448], [4.182, 6.392, 7.481], [11.084, 1.998, 2.811], [8.994, 4.899, 1.879], [2.161, 7.058, 4.014], [13.791, 1.703, 9.193], [6.236, 13.15, 12.961], [10.549, 1.534, 8.356], [11.338, 6.649, 10.991], [12.615, 5.492, 3.255], [0.172, 8.54, 12.936], [10.533, 8.259, 7.895], [11.471, 7.314, 0.169], [4.889, 13.418, 2.042], [10.344, 12.297, 3.692], [7.225, 3.23, 8.6], [8.138, 0.358, 1.57], [11.61, 13.435, 11.065], [7.888, 10.952, 1.121], [1.87, 14.133, 11.643], [6.149, 2.81, 3.013], [4.984, 0.432, 9.749]], "Te": [[7.934, 4.577, 12.477], [14.141, 8.447, 6.347], [9.57, 10.409, 11.977], [4.521, 4.629, 10.526], [4.766, 6.142, 0.767], [7.77, 0.734, 5.597], [13.126, 10.432, 9.916], [1.608, 12.817, 7.833], [3.07, 3.193, 6.431], [4.138, 2.069, 13.904], [5.061, 12.225, 6.462], [9.359, 4.389, 5.757], [2.115, 11.554, 4.003], [5.179, 9.61, 3.037], [7.229, 7.261, 10.331], [9.646, 8.377, 3.863], [7.107, 8.528, 6.844], [0.833, 5.523, 9.779], [0.864, 4.955, 0.673], [3.338, 8.244, 11.242], [13.621, 0.27, 5.12], [9.375, 12.079, 7.87]]}}, "structure_relaxed_by_dft": {"cubic_cell_side_angstrom": 14.283, "positions_angstrom": {"Ge": [[4.742, 4.548, 2.978], [2.151, 3.558, 10.771], [1.429, 9.092, 0.794], [11.468, 13.482, 8.702], [6.81, 7.5, 2.321], [8.637, 12.51, 13.493], [12.374, 10.024, 0.444], [12.984, 4.15, 8.828], [12.786, 10.601, 5.985], [7.961, 0.698, 8.347], [4.902, 0.83, 3.938], [13.387, 11.941, 7.977], [4.504, 7.779, 5.376], [10.296, 10.097, 6.279], [2.525, 6.959, 1.562], [6.765, 3.176, 5.883], [2.054, 1.294, 9.613], [6.87, 13.379, 10.718], [12.69, 1.371, 11.359], [10.375, 10.556, 2.119], [8.703, 5.01, 8.205], [9.673, 6.273, 13.042], [1.808, 3.263, 13.212], [8.443, 9.685, 9.499], [10.23, 1.469, 5.7], [12.826, 7.963, 8.902], [0.241, 1.31, 13.031], [11.012, 3.072, 11.78], [2.234, 0.2, 5.179], [1.812, 5.733, 7.139], [10.702, 4.649, 9.866], [7.236, 12.744, 2.844], [10.288, 3.275, 0.719], [10.889, 6.745, 2.163], [10.397, 14.194, 2.063]], "Sb": [[7.66, 8.207, 12.88], [2.147, 4.043, 3.763], [4.972, 10.598, 12.437], [14.093, 13.975, 0.859], [2.788, 10.966, 10.584], [5.52, 2.084, 11.667], [11.967, 6.402, 5.624], [0.722, 11.287, 12.565], [6.98, 10.649, 5.016], [13.921, 1.939, 2.719], [2.819, 10.727, 6.759], [13.742, 11.928, 3.782], [4.859, 8.479, 8.817], [8.922, 1.977, 13.055]], "Se": [[11.601, 13.646, 0.099], [6.224, 11.023, 10.029], [6.059, 6.041, 4.395], [13.188, 4.173, 6.429], [13.89, 9.373, 2.4], [12.131, 4.077, 13.71], [2.427, 1.405, 2.821], [2.562, 11.119, 0.352], [4.246, 6.195, 7.604], [11.109, 2.098, 2.79], [9.133, 5.145, 1.74], [2.266, 6.973, 3.937], [13.727, 1.791, 9.186], [6.174, 12.979, 13.148], [10.463, 1.422, 8.254], [11.202, 6.699, 10.979], [12.74, 5.661, 3.22], [0.323, 8.689, 13.008], [10.561, 8.254, 7.903], [11.645, 7.667, 0.114], [5.005, 13.469, 2.159], [10.505, 12.49, 3.745], [7.171, 3.065, 8.555], [8.158, 0.342, 1.534], [11.614, 13.528, 11.097], [8.14, 10.896, 1.139], [1.649, 14.202, 11.666], [6.251, 2.755, 2.84], [4.753, 0.229, 9.901]], "Te": [[7.624, 4.399, 12.563], [14.157, 8.372, 6.332], [9.51, 10.209, 12.049], [4.531, 4.484, 10.656], [4.877, 6.109, 0.723], [7.59, 0.536, 5.52], [13.081, 10.405, 10.068], [1.473, 13.074, 7.871], [2.797, 3.25, 6.444], [3.913, 1.987, 14.02], [5.196, 12.235, 6.588], [9.423, 4.103, 5.688], [2.29, 11.752, 4.079], [5.207, 9.596, 3.006], [7.144, 7.203, 10.273], [9.789, 8.501, 3.825], [7.139, 8.358, 6.697], [0.758, 5.587, 9.799], [0.868, 5.107, 0.637], [3.157, 8.235, 11.171], [13.719, 0.438, 5.159], [9.403, 12.043, 8.047]]}}, "run_times": ["melt and quench on a learned NEP in LAMMPS, and an anneal on PET-MAD-S 1.6, 6 runs (100 atoms): 872 to 1,223 s each on 4 vCPUs (AMD EPYC).", "r²SCAN+rVV10 relaxation in VASP, 6 runs (100 atoms): 451 to 1,133 s each on 16 vCPUs (AMD EPYC, Intel Xeon).", "r²SCAN response to a field in VASP, 3 runs (100 atoms): 1,713 to 2,525 s each on 16 vCPUs (AMD EPYC).", "r²SCAN+rVV10 force constants in VASP, 3 runs (100 atoms): 399 to 647 s each on 16 vCPUs (AMD EPYC, Intel Xeon).", "r²SCAN+rVV10 elastic constants in VASP, 6 runs (100 atoms): 739 to 1,333 s each on 16 vCPUs (AMD EPYC, Intel Xeon).", "HSE06 levels in VASP, 4 runs (100 atoms): 139 to 258 s each on 16 vCPUs (AMD EPYC, Intel Xeon).", "r²SCAN optical spectrum in VASP, 4 runs (100 atoms): 590 to 1,070 s each on 16 vCPUs (AMD EPYC).", "r²SCAN response to a field in VASP, with no result: 3,435 s on 16 vCPUs (Intel Xeon)."]}